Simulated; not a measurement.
{"formula": "Nb4VMn5", "space_group": "P4/mmm", "property": "electric field gradients and quadrupole couplings", "method": {"name": "r²SCAN", "program": "dft", "known_error": "In our tests on 74 crystals, none a known magnet or with a U, 83 quadrupole couplings lay typically 10% from the measured ones, but small ones can be far off, and in four salts with nearly degenerate d orbitals Fe's Mössbauer splittings were mostly 1.6 to 3 times too large."}, "notes": ["The gradients are for atoms at rest. Vzz is the tensor's principal value of largest size. A coupling is the size of eQVzz/h, for the isotope's tabulated quadrupole moment Q (Stone, IAEA, INDC(NDS)-0833, 2021). A site's number counts its element's sites in the structure's order.", "The gradients are those of the magnetic state, whose order, uneven filling of the orbitals or slight distortion can give a site a gradient or an asymmetry that the structure's symmetry forbids. Where it makes a site's atoms differ, the largest is given. An NQR line leaves out the hyperfine field of that order, which would split it.", "The remaining notes are on the crystal's structure and ground state.", "r²SCAN can give a metal moments that are too large, or that the real one lacks, and can choose the wrong order."], "caution": "Some of these results are doubtful; see the notes after them.", "structure": {"cell": {"a": 3.044, "c": 15.475}, "sites": [["Nb", "2g", 0, 0, 0.2045], ["Nb", "2g", 0, 0, 0.4013], ["V", "1a", 0, 0, 0], ["Mn", "1d", 0.5, 0.5, 0.5], ["Mn", "2h", 0.5, 0.5, 0.094], ["Mn", "2h", 0.5, 0.5, 0.3021]], "relaxed_in": "r²SCAN", "starting_structure": "a calculated one from the Alexandria database"}, "values": {"sites": {"Nb1": {"Vzz_1e21_V_per_m2": 0.15, "asymmetry": 0.0, "Vzz_axis": "along c", "isotope": "93Nb", "quadrupole_coupling_size_MHz": 1.19, "highest_NQR_line_MHz": 0.199}, "Nb2": {"Vzz_1e21_V_per_m2": -0.67, "asymmetry": 0.0, "Vzz_axis": "along c", "isotope": "93Nb", "quadrupole_coupling_size_MHz": 5.2, "highest_NQR_line_MHz": 0.867}, "V": {"Vzz_1e21_V_per_m2": 0.1, "asymmetry": 0.0, "isotope": "51V", "quadrupole_coupling_size_MHz": 0.132, "highest_NQR_line_MHz": 0.028}, "Mn1": {"Vzz_1e21_V_per_m2": -0.09, "asymmetry": 0.0, "isotope": "55Mn", "quadrupole_coupling_size_MHz": 0.711, "highest_NQR_line_MHz": 0.213}, "Mn2": {"Vzz_1e21_V_per_m2": -0.88, "asymmetry": 0.0, "isotope": "55Mn", "quadrupole_coupling_size_MHz": 7.03, "highest_NQR_line_MHz": 2.11}, "Mn3": {"Vzz_1e21_V_per_m2": 0.36, "asymmetry": 0.0, "isotope": "55Mn", "quadrupole_coupling_size_MHz": 2.85, "highest_NQR_line_MHz": 0.854}}}, "ground_state": {"method": "r²SCAN", "program": "dft", "energy_above_hull_meV_per_atom": 76, "magnetic_order": "antiferromagnetic", "kind_of_order_is_decided_in_this_method": false}, "notes_on_the_results": {"notes": ["By Löwdin's projections, Nb1's d orbitals hold 4.43 electrons, and dxy + dx²−y² − (dxz + dyz)/2 − dz² is −0.02, with z along the axis of Vzz; Nb2's d orbitals hold 4.36 electrons, and dxy + dx²−y² − (dxz + dyz)/2 − dz² is 0.00, with z along the axis of Vzz. These counts move charge from anions to cations, so they compare only between sites with like neighbours, and to about 0.03 electron. A positive imbalance makes Vzz more positive, but uneven p orbitals, which aren't counted, often outweigh it.", "At V, Mn1, Mn2 and Mn3, a coarser mesh of k-points may change the gradient by up to a quarter, or by 0.04 × 10²¹ V/m² where it is small.", "The remaining notes are on the crystal's structure and ground state.", "The magnetic order is undecided, since the lowest states are too close to rank with confidence."]}, "run_times": {"this_property": ["r²SCAN single point with electric field gradients, 2 runs (20 atoms, spin-polarised): 49 s (324 k-points) and 83 s (900 k-points) on 16 vCPUs (AMD EPYC).", "r²SCAN single point (20 atoms, 324 k-points, spin-polarised): 65 s on 16 vCPUs (AMD EPYC).", "Together these used 53 vCPU-minutes."]}}